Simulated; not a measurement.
{"formula": "SiP", "space_group": "Cmc2_1", "property": "the band gap as a Kohn–Sham gap plus an explicit derivative discontinuity", "method": {"name": "the GLLB-SC potential, starting from the crystal as relaxed in r²SCAN+rVV10", "program": "GPAW 26.7.0", "run_in": "GLLB-SC", "in_general": "Kuisma and colleagues' potential (2010) models exact exchange, and jumps when an electron is added. It runs self-consistently on the ground state's structure, in any antiferromagnetic order, without spin–orbit coupling. Against measured gaps (Tran and Blaha's list, 2017), at measured cells, ours err by 0.35 eV without bias for 29 common s–p semiconductors. They average 0.8 eV too high for 19 wide-gap insulators, and 0.9 too low for four copper(I) compounds. GPAW gives the levels and the discontinuity, and our own scripts find the band edges. Any check in JDFTx uses pseudopotentials from an atomic solver of our own, since it can't read GPAW's files."}, "structure": {"cell": {"a": 3.518, "b": 20.508, "c": 13.827}, "sites": [["Si", "4a", 0, 0.0599, 0], ["Si", "4a", 0, 0.1707, 0.0416], ["Si", "4a", 0, 0.2021, 0.6129], ["Si", "4a", 0, 0.205, 0.4438], ["Si", "4a", 0, 0.4326, 0.9288], ["Si", "4a", 0, 0.4356, 0.0981], ["P", "4a", 0, 0.0004, 0.6401], ["P", "4a", 0, 0.1138, 0.3521], ["P", "4a", 0, 0.2311, 0.9018], ["P", "4a", 0, 0.3106, 0.6423], ["P", "4a", 0, 0.3444, 0.1897], ["P", "4a", 0, 0.4589, 0.3993]], "relaxed_in": "r²SCAN+rVV10", "starting_structure": "a measured one from the Crystallography Open Database"}, "values": {"band_gap_in_GLLB-SC_in_eV": 2.12, "excess_of_the_least_direct_gap_over_the_band_gap_in_GLLB-SC_in_eV": 0.13}, "notes_on_the_results": {"notes": ["Band gap in GLLB-SC, by GPAW, on the structure that r²SCAN+rVV10 gave: 2.12 eV, indirect, from a point near k = (0.07, 0.11, 0) to a point near k = (0.36, 0.89, 0). The least direct gap is 2.25 eV, at a point near k = (0, 0.33, 0). Here k is in the reciprocal axes of the conventional cell.", "The Kohn–Sham levels lie 1.47 eV apart, and the derivative discontinuity raises the empty ones by 0.65 eV.", "Band gap in r²SCAN+rVV10 itself, by our DFT code in the ground state: 1.41 eV, indirect, from a point near k = (0.07, 0.11, 0) to a point near k = (0.36, 0.93, 0)."]}, "run_times": {"this_calculation": ["GPAW, GLLB-SC ground state and band-edge search (24 atoms, 20 k-points): 46 min on 16 vCPUs (AMD EPYC)."]}}